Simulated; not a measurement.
{"material": "amorphous Si₀.₈La₀.₂O₁.₉ on GaN", "family": "amorphous insulators on GaN and silicon carbide", "design": {"channel": "GaN", "host": "Si", "guest": "La", "share": 0.2, "nitrogen": 0}, "what": "one periodic stack of amorphous Si₀.₈La₀.₂O₁.₉ and GaN(0001), with two interfaces", "formula": "Ga120La8H18N120O85Si32", "method": "Quenched from the melt with the learned potential PET-MAD, and partly relaxed in r²SCAN with the channel's inner planes held. The barriers use this stack's line-up, HSE06 edges for the channel, and dielectric-dependent PBE0 edges for the vibrating glass. The channel is two mirrored halves, whose backs are capped with hydrogen and face each other across a gap.", "check_against_measurements": {"summary": "Barriers for holes were compared with 18 photoemission values from three groups, mostly of simple oxides on GaN. A change of insulator within one group's values was 0.63 eV off, against 1.03 eV for predicting no change, but among the metal oxides alone it was hardly better than predicting no change. Barriers for electrons failed the same check (1.6 eV off, no better than no change), and oxynitrides, the interface's own dipole and the other properties are unchecked.", "properties": {"barrier for holes": {"bar": "missed, with an error in a change of 0.63 eV, where 0.5 was allowed and predicting no change gives 1.03", "least_change_taken_as_resolved": "0.65 eV"}}, "failed": {"barrier for electrons": "an error in a change of 1.63 eV, against a bar of 0.50 and 1.60 for predicting no change"}}, "known_limit": "Against 12 measured cases on GaN and SiC, ten of this method's conduction edges were within about 0.8 eV, as often high as low. MgO's was about 3 eV too low, and that of an oxide of Al and Ti 1.5 eV too high. So a change in the barrier for electrons between insulators was no better than predicting none.", "caveats": ["By our own rule, a cell is partly crystallised if its cations' strongest Bragg peak is over half a perfect crystal's. Glassy ones have 0.15 to 0.4 of it, and some lie between.", "The hybrid's gaps of these glasses can miss those of real films by about 2 eV either way. Silica's is 9.9 eV against a measured 8.9 (Afanas'ev and Stesmans, 2000), and MgO's barriers on GaN are 2.3 eV for holes and 0.1 for electrons, against a measured 1.2 and 2.8 (Supardan and colleagues, 2019)."], "against_photoemission": "This very pair wasn't compared. In the check's SiO₂ on GaN, the barrier for holes is within 0.1 eV of the median of 2 series of measurements (whose values span 1.2 eV). This design may miss by another amount.", "quench_ps": 13.8, "partly_crystallised": false, "strongest_bragg_peak_of_the_cations": 0.238, "barriers_ev": {"electrons": 3.715, "holes": 1.296}, "r2scan_gap_at_one_k_point_ev": 1.856, "largest_force_left_ev_angstrom": 0.108, "structure_from_learned_potential": {"lattice_angstrom": [[9.567, 5.524, 0.0], [-9.567, 5.524, 0.0], [0.0, 0.0, 47.573]], "sites_fractional": [["Ga", 0.9999, 0.4968, 0.5904], ["Ga", 0.1649, 0.8314, 0.5881], ["Ga", 0.0009, 0.0019, 0.586], ["Ga", 0.1665, 0.3338, 0.5892], ["Ga", 0.3332, 0.666, 0.59], ["Ga", 0.3344, 0.1672, 0.5904], ["Ga", 0.499, 0.4993, 0.5891], ["Ga", 0.6631, 0.8311, 0.5893], ["Ga", 0.5005, 0.0044, 0.5906], ["Ga", 0.6665, 0.335, 0.5894], ["Ga", 0.833, 0.67, 0.5879], ["Ga", 0.8314, 0.1655, 0.5893], ["N", 0.1655, 0.6632, 0.5769], ["N", 0.3329, 0.0004, 0.5767], ["N", 0.1707, 0.1697, 0.5761], ["N", 0.3313, 0.4987, 0.5758], ["N", 0.4982, 0.8373, 0.5766], ["N", 0.4989, 0.3333, 0.5761], ["N", 0.6657, 0.6668, 0.5755], ["N", 0.8301, 0.9984, 0.5764], ["N", 0.6673, 0.1682, 0.5762], ["N", 0.8349, 0.5015, 0.5773], ["N", 0.9995, 0.8337, 0.574], ["N", 0.9986, 0.3317, 0.5757], ["Ga", 0.1667, 0.6657, 0.5354], ["Ga", 0.3338, 0.0004, 0.5354], ["Ga", 0.1684, 0.1679, 0.5349], ["Ga", 0.3331, 0.4999, 0.5351], ["Ga", 0.4995, 0.8342, 0.5355], ["Ga", 0.4997, 0.3334, 0.5352], ["Ga", 0.6664, 0.6667, 0.5348], ["Ga", 0.8322, 0.9996, 0.5349], ["Ga", 0.6666, 0.1666, 0.5352], ["Ga", 0.8338, 0.5, 0.5354], ["Ga", 1.0, 0.833, 0.534], ["Ga", 0.9999, 0.3332, 0.535], ["N", 0.0, 0.5, 0.5217], ["N", 0.1667, 0.8333, 0.5217], ["N", 0.0, 0.0, 0.5217], ["N", 0.1667, 0.3333, 0.5217], ["N", 0.3333, 0.6667, 0.5217], ["N", 0.3333, 0.1667, 0.5217], ["N", 0.5, 0.5, 0.5217], ["N", 0.6667, 0.8333, 0.5217], ["N", 0.5, 0.0, 0.5217], ["N", 0.6667, 0.3333, 0.5217], ["N", 0.8333, 0.6667, 0.5217], ["N", 0.8333, 0.1667, 0.5217], ["Ga", 0.0, 0.5, 0.4806], ["Ga", 0.1667, 0.8333, 0.4806], ["Ga", 0.0, 0.0, 0.4806], ["Ga", 0.1667, 0.3333, 0.4806], ["Ga", 0.3333, 0.6667, 0.4806], ["Ga", 0.3333, 0.1667, 0.4806], ["Ga", 0.5, 0.5, 0.4806], ["Ga", 0.6667, 0.8333, 0.4806], ["Ga", 0.5, 0.0, 0.4806], ["Ga", 0.6667, 0.3333, 0.4806], ["Ga", 0.8333, 0.6667, 0.4806], ["Ga", 0.8333, 0.1667, 0.4806], ["N", 0.1667, 0.6667, 0.4671], ["N", 0.3333, 1.0, 0.4671], ["N", 0.1667, 0.1667, 0.4671], ["N", 0.3333, 0.5, 0.4671], ["N", 0.5, 0.8333, 0.4671], ["N", 0.5, 0.3333, 0.4671], ["N", 0.6667, 0.6667, 0.4671], ["N", 0.8333, 1.0, 0.4671], ["N", 0.6667, 0.1667, 0.4671], ["N", 0.8333, 0.5, 0.4671], ["N", 0.0, 0.8333, 0.4671], ["N", 1.0, 0.3333, 0.4671], ["Ga", 0.1667, 0.6667, 0.426], ["Ga", 0.3333, 1.0, 0.426], ["Ga", 0.1667, 0.1667, 0.426], ["Ga", 0.3333, 0.5, 0.426], ["Ga", 0.5, 0.8333, 0.426], ["Ga", 0.5, 0.3333, 0.426], ["Ga", 0.6667, 0.6667, 0.426], ["Ga", 0.8333, 1.0, 0.426], ["Ga", 0.6667, 0.1667, 0.426], ["Ga", 0.8333, 0.5, 0.426], ["Ga", 0.0, 0.8333, 0.426], ["Ga", 1.0, 0.3333, 0.426], ["N", 0.0, 0.5, 0.4125], ["N", 0.1667, 0.8333, 0.4125], ["N", 0.0, 0.0, 0.4125], ["N", 0.1667, 0.3333, 0.4125], ["N", 0.3333, 0.6667, 0.4125], ["N", 0.3333, 0.1667, 0.4125], ["N", 0.5, 0.5, 0.4125], ["N", 0.6667, 0.8333, 0.4125], ["N", 0.5, 0.0, 0.4125], ["N", 0.6667, 0.3333, 0.4125], ["N", 0.8333, 0.6667, 0.4125], ["N", 0.8333, 0.1667, 0.4125], ["Ga", 0.0, 0.5, 0.3714], ["Ga", 0.1667, 0.8333, 0.3714], ["Ga", 0.0, 0.0, 0.3714], ["Ga", 0.1667, 0.3333, 0.3714], ["Ga", 0.3333, 0.6667, 0.3714], ["Ga", 0.3333, 0.1667, 0.3714], ["Ga", 0.5, 0.5, 0.3714], ["Ga", 0.6667, 0.8333, 0.3714], ["Ga", 0.5, 0.0, 0.3714], ["Ga", 0.6667, 0.3333, 0.3714], ["Ga", 0.8333, 0.6667, 0.3714], ["Ga", 0.8333, 0.1667, 0.3714], ["N", 0.1667, 0.6667, 0.358], ["N", 0.3333, 1.0, 0.358], ["N", 0.1667, 0.1667, 0.358], ["N", 0.3333, 0.5, 0.358], ["N", 0.5, 0.8333, 0.358], ["N", 0.5, 0.3333, 0.358], ["N", 0.6667, 0.6667, 0.358], ["N", 0.8333, 1.0, 0.358], ["N", 0.6667, 0.1667, 0.358], ["N", 0.8333, 0.5, 0.358], ["N", 0.0, 0.8333, 0.358], ["N", 1.0, 0.3333, 0.358], ["H", 0.3333, 1.0, 0.3365], ["H", 0.1667, 0.1667, 0.3365], ["H", 0.3333, 0.5, 0.3365], ["H", 0.5, 0.8333, 0.3365], ["H", 0.6667, 0.6667, 0.3365], ["H", 0.6667, 0.1667, 0.3365], ["H", 0.8333, 0.5, 0.3365], ["H", 0.0, 0.8333, 0.3365], ["H", 1.0, 0.3333, 0.3365], ["Ga", 0.9993, 0.5023, 0.007], ["Ga", 0.1628, 0.8422, 0.9977], ["Ga", 0.9901, 0.0007, 0.9966], ["Ga", 0.1667, 0.3332, 0.0061], ["Ga", 0.3362, 0.6679, 0.0002], ["Ga", 0.3359, 0.1698, 0.9996], ["Ga", 0.5045, 0.4986, 0.9973], ["Ga", 0.663, 0.8308, 0.0009], ["Ga", 0.5008, 0.9953, 0.9977], ["Ga", 0.6619, 0.3288, 0.0015], ["Ga", 0.8326, 0.6642, 0.0009], ["Ga", 0.834, 0.1708, 0.0017], ["N", 0.1669, 0.6727, 0.0114], ["N", 0.3351, 0.0008, 0.012], ["N", 0.1597, 0.1616, 0.0118], ["N", 0.3353, 0.4984, 0.0127], ["N", 0.4989, 0.8322, 0.015], ["N", 0.4988, 0.335, 0.0152], ["N", 0.6653, 0.6649, 0.0134], ["N", 0.8298, 0.0004, 0.0134], ["N", 0.6647, 0.1624, 0.0136], ["N", 0.831, 0.4963, 0.0146], ["N", 0.9969, 0.839, 0.013], ["N", 0.0039, 0.3389, 0.0161], ["Ga", 0.169, 0.6701, 0.0546], ["Ga", 0.3347, 0.0004, 0.0535], ["Ga", 0.1656, 0.1635, 0.0545], ["Ga", 0.3362, 0.5013, 0.0547], ["Ga", 0.501, 0.8346, 0.0549], ["Ga", 0.4996, 0.3341, 0.0549], ["Ga", 0.6657, 0.6659, 0.0543], ["Ga", 0.8332, 0.9992, 0.0544], ["Ga", 0.6653, 0.1651, 0.0544], ["Ga", 0.831, 0.4994, 0.0557], ["Ga", 0.9999, 0.8348, 0.0539], ["Ga", 0.9995, 0.3328, 0.0569], ["N", 0.0, 0.5, 0.068], ["N", 0.1667, 0.8333, 0.068], ["N", 0.0, 0.0, 0.068], ["N", 0.1667, 0.3333, 0.068], ["N", 0.3333, 0.6667, 0.068], ["N", 0.3333, 0.1667, 0.068], ["N", 0.5, 0.5, 0.068], ["N", 0.6667, 0.8333, 0.068], ["N", 0.5, 0.0, 0.068], ["N", 0.6667, 0.3333, 0.068], ["N", 0.8333, 0.6667, 0.068], ["N", 0.8333, 0.1667, 0.068], ["Ga", 0.0, 0.5, 0.1092], ["Ga", 0.1667, 0.8333, 0.1092], ["Ga", 0.0, 0.0, 0.1092], ["Ga", 0.1667, 0.3333, 0.1092], ["Ga", 0.3333, 0.6667, 0.1092], ["Ga", 0.3333, 0.1667, 0.1092], ["Ga", 0.5, 0.5, 0.1092], ["Ga", 0.6667, 0.8333, 0.1092], ["Ga", 0.5, 0.0, 0.1092], ["Ga", 0.6667, 0.3333, 0.1092], ["Ga", 0.8333, 0.6667, 0.1092], ["Ga", 0.8333, 0.1667, 0.1092], ["N", 0.1667, 0.6667, 0.1226], ["N", 0.3333, 1.0, 0.1226], ["N", 0.1667, 0.1667, 0.1226], ["N", 0.3333, 0.5, 0.1226], ["N", 0.5, 0.8333, 0.1226], ["N", 0.5, 0.3333, 0.1226], ["N", 0.6667, 0.6667, 0.1226], ["N", 0.8333, 1.0, 0.1226], ["N", 0.6667, 0.1667, 0.1226], ["N", 0.8333, 0.5, 0.1226], ["N", 0.0, 0.8333, 0.1226], ["N", 1.0, 0.3333, 0.1226], ["Ga", 0.1667, 0.6667, 0.1638], ["Ga", 0.3333, 1.0, 0.1638], ["Ga", 0.1667, 0.1667, 0.1638], ["Ga", 0.3333, 0.5, 0.1638], ["Ga", 0.5, 0.8333, 0.1638], ["Ga", 0.5, 0.3333, 0.1638], ["Ga", 0.6667, 0.6667, 0.1638], ["Ga", 0.8333, 1.0, 0.1638], ["Ga", 0.6667, 0.1667, 0.1638], ["Ga", 0.8333, 0.5, 0.1638], ["Ga", 0.0, 0.8333, 0.1638], ["Ga", 1.0, 0.3333, 0.1638], ["N", 0.0, 0.5, 0.1772], ["N", 0.1667, 0.8333, 0.1772], ["N", 0.0, 0.0, 0.1772], ["N", 0.1667, 0.3333, 0.1772], ["N", 0.3333, 0.6667, 0.1772], ["N", 0.3333, 0.1667, 0.1772], ["N", 0.5, 0.5, 0.1772], ["N", 0.6667, 0.8333, 0.1772], ["N", 0.5, 0.0, 0.1772], ["N", 0.6667, 0.3333, 0.1772], ["N", 0.8333, 0.6667, 0.1772], ["N", 0.8333, 0.1667, 0.1772], ["Ga", 0.0, 0.5, 0.2184], ["Ga", 0.1667, 0.8333, 0.2184], ["Ga", 0.0, 0.0, 0.2184], ["Ga", 0.1667, 0.3333, 0.2184], ["Ga", 0.3333, 0.6667, 0.2184], ["Ga", 0.3333, 0.1667, 0.2184], ["Ga", 0.5, 0.5, 0.2184], ["Ga", 0.6667, 0.8333, 0.2184], ["Ga", 0.5, 0.0, 0.2184], ["Ga", 0.6667, 0.3333, 0.2184], ["Ga", 0.8333, 0.6667, 0.2184], ["Ga", 0.8333, 0.1667, 0.2184], ["N", 0.1667, 0.6667, 0.2318], ["N", 0.3333, 1.0, 0.2318], ["N", 0.1667, 0.1667, 0.2318], ["N", 0.3333, 0.5, 0.2318], ["N", 0.5, 0.8333, 0.2318], ["N", 0.5, 0.3333, 0.2318], ["N", 0.6667, 0.6667, 0.2318], ["N", 0.8333, 1.0, 0.2318], ["N", 0.6667, 0.1667, 0.2318], ["N", 0.8333, 0.5, 0.2318], ["N", 0.0, 0.8333, 0.2318], ["N", 1.0, 0.3333, 0.2318], ["H", 0.3333, 1.0, 0.2533], ["H", 0.1667, 0.1667, 0.2533], ["H", 0.3333, 0.5, 0.2533], ["H", 0.5, 0.8333, 0.2533], ["H", 0.6667, 0.6667, 0.2533], ["H", 0.6667, 0.1667, 0.2533], ["H", 0.8333, 0.5, 0.2533], ["H", 0.0, 0.8333, 0.2533], ["H", 1.0, 0.3333, 0.2533], ["Si", 0.9922, 0.3123, 0.6393], ["O", 0.9399, 0.0123, 0.9572], ["Si", 0.7287, 0.143, 0.8967], ["O", 0.1112, 0.0482, 0.8715], ["Si", 0.8935, 0.277, 0.6997], ["O", 0.1297, 0.3863, 0.8729], ["O", 0.4012, 0.9564, 0.7394], ["La", 0.8413, 0.4067, 0.7613], ["O", 0.5009, 0.9467, 0.9605], ["O", 0.6104, 0.3033, 0.826], ["O", 0.0193, 0.9899, 0.6244], ["O", 0.5752, 0.682, 0.7602], ["Si", 0.1604, 0.6088, 0.9109], ["Si", 0.5021, 0.8071, 0.9499], ["Si", 0.1755, 0.0009, 0.7882], ["Si", 0.3118, 0.2973, 0.8138], ["Si", 0.5237, 0.7253, 0.8862], ["O", 0.2229, 0.749, 0.9294], ["Si", 0.6717, 0.9773, 0.8455], ["O", 0.7649, 0.0721, 0.9237], ["O", 0.0033, 0.2999, 0.6735], ["O", 0.2198, 0.6518, 0.8788], ["O", 0.0633, 0.8499, 0.9078], ["O", 0.9887, 0.4542, 0.6297], ["O", 0.8509, 0.6551, 0.9637], ["O", 0.0505, 0.4751, 0.793], ["O", 0.8, 0.1055, 0.7041], ["O", 0.4014, 0.5769, 0.8742], ["O", 0.8868, 0.7876, 0.8662], ["O", 0.4175, 0.7296, 0.7292], ["O", 0.7725, 0.5472, 0.8946], ["O", 0.5631, 0.089, 0.8973], ["Si", 0.0388, 0.7112, 0.7311], ["O", 0.4651, 0.8451, 0.7802], ["Si", 0.7427, 0.6403, 0.8721], ["O", 0.308, 0.5744, 0.7745], ["O", 0.5545, 0.8378, 0.862], ["O", 0.2919, 0.2982, 0.8473], ["Si", 0.4915, 0.6533, 0.639], ["O", 0.6544, 0.6951, 0.8912], ["La", 0.6059, 0.6359, 0.7109], ["O", 0.8497, 0.173, 0.6286], ["O", 0.3736, 0.6683, 0.9635], ["Si", 0.6277, 0.4539, 0.8178], ["O", 0.6568, 0.4699, 0.6851], ["O", 0.9144, 0.5991, 0.711], ["O", 0.6321, 0.3039, 0.9645], ["O", 0.2699, 0.1383, 0.8069], ["O", 0.3836, 0.1565, 0.8746], ["O", 0.012, 0.0689, 0.7127], ["Si", 0.0579, 0.881, 0.8729], ["Si", 0.8713, 0.475, 0.8866], ["O", 0.6444, 0.3264, 0.6278], ["Si", 0.194, 0.4803, 0.7983], ["O", 0.9137, 0.5171, 0.8546], ["O", 0.6288, 0.8069, 0.6278], ["O", 0.5147, 0.2913, 0.9183], ["La", 0.6208, 0.9506, 0.6665], ["Si", 0.4525, 0.1402, 0.9034], ["O", 0.7476, 0.93, 0.8231], ["O", 0.0089, 0.6555, 0.7626], ["O", 0.7794, 0.2521, 0.7961], ["O", 0.4722, 0.4139, 0.8057], ["Si", 0.4442, 0.708, 0.7627], ["La", 0.032, 0.6637, 0.8172], ["O", 0.1735, 0.074, 0.7583], ["O", 0.1303, 0.8181, 0.6257], ["O", 0.032, 0.8546, 0.7288], ["Si", 0.2493, 0.5411, 0.862], ["O", 0.7728, 0.0845, 0.8697], ["Si", 0.6312, 0.1821, 0.8105], ["O", 0.2625, 0.2867, 0.9006], ["Si", 0.5097, 0.3274, 0.9512], ["La", 0.8844, 0.5644, 0.6654], ["O", 0.1397, 0.8853, 0.9616], ["Si", 0.907, 0.1304, 0.9425], ["Si", 0.414, 0.9585, 0.7734], ["O", 0.5079, 0.6715, 0.6726], ["O", 0.5923, 0.0531, 0.8316], ["Si", 0.1559, 0.3462, 0.9047], ["O", 0.3536, 0.2169, 0.963], ["O", 0.0137, 0.8639, 0.6691], ["O", 0.3592, 0.1711, 0.6303], ["O", 0.5367, 0.4839, 0.9594], ["O", 0.1853, 0.7373, 0.7166], ["O", 0.1334, 0.8303, 0.852], ["O", 0.1978, 0.49, 0.9222], ["Si", 0.8429, 0.9948, 0.7199], ["O", 0.6351, 0.3081, 0.7291], ["O", 0.2582, 0.9103, 0.7861], ["Si", 0.0048, 0.8436, 0.6361], ["O", 0.4261, 0.8865, 0.6875], ["O", 0.0243, 0.2194, 0.9195], ["O", 0.7852, 0.3203, 0.6841], ["O", 0.5017, 0.5228, 0.627], ["O", 0.5168, 0.0485, 0.6296], ["O", 0.5011, 0.7802, 0.916], ["Si", 0.1915, 0.8778, 0.9304], ["Si", 0.2603, 0.1945, 0.8735], ["O", 0.3265, 0.0183, 0.9211], ["O", 0.9947, 0.5465, 0.9099], ["O", 0.1303, 0.3085, 0.628], ["O", 0.5155, 0.1123, 0.7849], ["O", 0.204, 0.3383, 0.7994], ["O", 0.7472, 0.8618, 0.6994], ["O", 0.6548, 0.5579, 0.845], ["O", 0.8178, 0.9592, 0.7521], ["O", 0.5214, 0.1969, 0.6751], ["O", 0.0225, 0.8883, 0.7989], ["La", 0.1521, 0.1241, 0.6657], ["O", 0.9047, 0.2294, 0.9667], ["Si", 0.6372, 0.32, 0.6963], ["Si", 0.1232, 0.022, 0.7267], ["Si", 0.5103, 0.1878, 0.641], ["O", 0.7576, 0.5495, 0.7971], ["O", 0.2434, 0.0918, 0.7034], ["O", 0.8578, 0.7023, 0.6268], ["Si", 0.354, 0.8284, 0.7171], ["La", 0.8196, 0.772, 0.9342], ["O", 0.8011, 0.3108, 0.8946], ["La", 0.7881, 0.8163, 0.7902], ["O", 0.6492, 0.8163, 0.9616], ["O", 0.2485, 0.5639, 0.8288], ["O", 0.3552, 0.6589, 0.6279], ["O", 0.9622, 0.3548, 0.7274]]}, "structure_after_r2scan": {"lattice_angstrom": [[9.567, 5.524, 0.0], [-9.567, 5.524, 0.0], [0.0, 0.0, 47.573]], "sites_fractional": [["Ga", 0.0012, 0.4965, 0.5907], ["Ga", 0.1673, 0.8321, 0.5885], ["Ga", 0.0014, 0.0007, 0.587], ["Ga", 0.1678, 0.333, 0.5889], ["Ga", 0.3352, 0.6652, 0.591], ["Ga", 0.3361, 0.1665, 0.5905], ["Ga", 0.5002, 0.4983, 0.5895], ["Ga", 0.6647, 0.8306, 0.5899], ["Ga", 0.5017, 0.0022, 0.5905], ["Ga", 0.667, 0.3331, 0.5888], ["Ga", 0.8347, 0.6677, 0.5891], ["Ga", 0.8323, 0.1655, 0.5893], ["N", 0.1674, 0.6634, 0.5774], ["N", 0.3349, 0.0002, 0.5765], ["N", 0.1711, 0.1677, 0.5764], ["N", 0.3329, 0.4986, 0.5759], ["N", 0.4996, 0.8355, 0.5767], ["N", 0.4992, 0.3328, 0.5758], ["N", 0.6682, 0.6662, 0.576], ["N", 0.8316, 0.998, 0.5766], ["N", 0.6679, 0.1661, 0.5758], ["N", 0.8363, 0.5003, 0.5772], ["N", 0.0004, 0.833, 0.5745], ["N", 0.0, 0.3319, 0.5756], ["Ga", 0.167, 0.6657, 0.5358], ["Ga", 0.334, 0.0005, 0.5355], ["Ga", 0.1683, 0.1675, 0.5351], ["Ga", 0.3333, 0.5001, 0.5353], ["Ga", 0.4996, 0.8339, 0.5357], ["Ga", 0.4995, 0.3334, 0.5352], ["Ga", 0.667, 0.6667, 0.5352], ["Ga", 0.8323, 0.9995, 0.5353], ["Ga", 0.6666, 0.1662, 0.5352], ["Ga", 0.8341, 0.5002, 0.5356], ["Ga", 0.9999, 0.8328, 0.5345], ["Ga", 1.0, 0.3334, 0.5351], ["N", 0.0, 0.5, 0.5217], ["N", 0.1667, 0.8333, 0.5217], ["N", 0.0, 0.0, 0.5217], ["N", 0.1667, 0.3333, 0.5217], ["N", 0.3333, 0.6667, 0.5217], ["N", 0.3333, 0.1667, 0.5217], ["N", 0.5, 0.5, 0.5217], ["N", 0.6667, 0.8333, 0.5217], ["N", 0.5, 0.0, 0.5217], ["N", 0.6667, 0.3333, 0.5217], ["N", 0.8333, 0.6667, 0.5217], ["N", 0.8333, 0.1667, 0.5217], ["Ga", 0.0, 0.5, 0.4806], ["Ga", 0.1667, 0.8333, 0.4806], ["Ga", 0.0, 0.0, 0.4806], ["Ga", 0.1667, 0.3333, 0.4806], ["Ga", 0.3333, 0.6667, 0.4806], ["Ga", 0.3333, 0.1667, 0.4806], ["Ga", 0.5, 0.5, 0.4806], ["Ga", 0.6667, 0.8333, 0.4806], ["Ga", 0.5, 0.0, 0.4806], ["Ga", 0.6667, 0.3333, 0.4806], ["Ga", 0.8333, 0.6667, 0.4806], ["Ga", 0.8333, 0.1667, 0.4806], ["N", 0.1667, 0.6667, 0.4671], ["N", 0.3333, 1.0, 0.4671], ["N", 0.1667, 0.1667, 0.4671], ["N", 0.3333, 0.5, 0.4671], ["N", 0.5, 0.8333, 0.4671], ["N", 0.5, 0.3333, 0.4671], ["N", 0.6667, 0.6667, 0.4671], ["N", 0.8333, 1.0, 0.4671], ["N", 0.6667, 0.1667, 0.4671], ["N", 0.8333, 0.5, 0.4671], ["N", 0.0, 0.8333, 0.4671], ["N", 1.0, 0.3333, 0.4671], ["Ga", 0.1667, 0.6667, 0.426], ["Ga", 0.3333, 1.0, 0.426], ["Ga", 0.1667, 0.1667, 0.426], ["Ga", 0.3333, 0.5, 0.426], ["Ga", 0.5, 0.8333, 0.426], ["Ga", 0.5, 0.3333, 0.426], ["Ga", 0.6667, 0.6667, 0.426], ["Ga", 0.8333, 1.0, 0.426], ["Ga", 0.6667, 0.1667, 0.426], ["Ga", 0.8333, 0.5, 0.426], ["Ga", 0.0, 0.8333, 0.426], ["Ga", 1.0, 0.3333, 0.426], ["N", 0.0, 0.5, 0.4125], ["N", 0.1667, 0.8333, 0.4125], ["N", 0.0, 0.0, 0.4125], ["N", 0.1667, 0.3333, 0.4125], ["N", 0.3333, 0.6667, 0.4125], ["N", 0.3333, 0.1667, 0.4125], ["N", 0.5, 0.5, 0.4125], ["N", 0.6667, 0.8333, 0.4125], ["N", 0.5, 0.0, 0.4125], ["N", 0.6667, 0.3333, 0.4125], ["N", 0.8333, 0.6667, 0.4125], ["N", 0.8333, 0.1667, 0.4125], ["Ga", 0.0, 0.5, 0.3714], ["Ga", 0.1667, 0.8333, 0.3714], ["Ga", 0.0, 0.0, 0.3714], ["Ga", 0.1667, 0.3333, 0.3714], ["Ga", 0.3333, 0.6667, 0.3714], ["Ga", 0.3333, 0.1667, 0.3714], ["Ga", 0.5, 0.5, 0.3714], ["Ga", 0.6667, 0.8333, 0.3714], ["Ga", 0.5, 0.0, 0.3714], ["Ga", 0.6667, 0.3333, 0.3714], ["Ga", 0.8333, 0.6667, 0.3714], ["Ga", 0.8333, 0.1667, 0.3714], ["N", 0.1667, 0.6667, 0.358], ["N", 0.3333, 1.0, 0.358], ["N", 0.1667, 0.1667, 0.358], ["N", 0.3333, 0.5, 0.358], ["N", 0.5, 0.8333, 0.358], ["N", 0.5, 0.3333, 0.358], ["N", 0.6667, 0.6667, 0.358], ["N", 0.8333, 1.0, 0.358], ["N", 0.6667, 0.1667, 0.358], ["N", 0.8333, 0.5, 0.358], ["N", 0.0, 0.8333, 0.358], ["N", 1.0, 0.3333, 0.358], ["H", 0.3333, 1.0, 0.3365], ["H", 0.1667, 0.1667, 0.3365], ["H", 0.3333, 0.5, 0.3365], ["H", 0.5, 0.8333, 0.3365], ["H", 0.6667, 0.6667, 0.3365], ["H", 0.6667, 0.1667, 0.3365], ["H", 0.8333, 0.5, 0.3365], ["H", 0.0, 0.8333, 0.3365], ["H", 1.0, 0.3333, 0.3365], ["Ga", 0.9992, 0.5021, 0.0059], ["Ga", 0.1631, 0.8431, 0.9975], ["Ga", 0.9906, 0.0009, 0.9959], ["Ga", 0.1671, 0.3335, 0.0057], ["Ga", 0.3373, 0.6689, 0.0001], ["Ga", 0.3361, 0.1697, 0.9995], ["Ga", 0.5043, 0.4987, 0.9974], ["Ga", 0.6638, 0.8311, 0.0005], ["Ga", 0.501, 0.9952, 0.9975], ["Ga", 0.6617, 0.329, 0.0013], ["Ga", 0.8322, 0.6662, 0.0], ["Ga", 0.833, 0.1696, 0.0015], ["N", 0.1671, 0.6728, 0.0113], ["N", 0.3358, 0.0011, 0.012], ["N", 0.1602, 0.1621, 0.0119], ["N", 0.3354, 0.4991, 0.0129], ["N", 0.5001, 0.8328, 0.015], ["N", 0.4987, 0.3351, 0.0153], ["N", 0.665, 0.6652, 0.0134], ["N", 0.8308, 0.0006, 0.0133], ["N", 0.6645, 0.1626, 0.0136], ["N", 0.8316, 0.4981, 0.014], ["N", 0.9973, 0.8396, 0.0128], ["N", 0.0035, 0.3385, 0.0157], ["Ga", 0.1688, 0.67, 0.0543], ["Ga", 0.3348, 0.0003, 0.0533], ["Ga", 0.1654, 0.1633, 0.0542], ["Ga", 0.3362, 0.5013, 0.0545], ["Ga", 0.5012, 0.8347, 0.0548], ["Ga", 0.4995, 0.3341, 0.0548], ["Ga", 0.6658, 0.6661, 0.054], ["Ga", 0.8332, 0.999, 0.0541], ["Ga", 0.665, 0.165, 0.0543], ["Ga", 0.8312, 0.4998, 0.0552], ["Ga", 0.9997, 0.8349, 0.0536], ["Ga", 0.9996, 0.333, 0.0565], ["N", 0.0, 0.5, 0.068], ["N", 0.1667, 0.8333, 0.068], ["N", 0.0, 0.0, 0.068], ["N", 0.1667, 0.3333, 0.068], ["N", 0.3333, 0.6667, 0.068], ["N", 0.3333, 0.1667, 0.068], ["N", 0.5, 0.5, 0.068], ["N", 0.6667, 0.8333, 0.068], ["N", 0.5, 0.0, 0.068], ["N", 0.6667, 0.3333, 0.068], ["N", 0.8333, 0.6667, 0.068], ["N", 0.8333, 0.1667, 0.068], ["Ga", 0.0, 0.5, 0.1092], ["Ga", 0.1667, 0.8333, 0.1092], ["Ga", 0.0, 0.0, 0.1092], ["Ga", 0.1667, 0.3333, 0.1092], ["Ga", 0.3333, 0.6667, 0.1092], ["Ga", 0.3333, 0.1667, 0.1092], ["Ga", 0.5, 0.5, 0.1092], ["Ga", 0.6667, 0.8333, 0.1092], ["Ga", 0.5, 0.0, 0.1092], ["Ga", 0.6667, 0.3333, 0.1092], ["Ga", 0.8333, 0.6667, 0.1092], ["Ga", 0.8333, 0.1667, 0.1092], ["N", 0.1667, 0.6667, 0.1226], ["N", 0.3333, 1.0, 0.1226], ["N", 0.1667, 0.1667, 0.1226], ["N", 0.3333, 0.5, 0.1226], ["N", 0.5, 0.8333, 0.1226], ["N", 0.5, 0.3333, 0.1226], ["N", 0.6667, 0.6667, 0.1226], ["N", 0.8333, 1.0, 0.1226], ["N", 0.6667, 0.1667, 0.1226], ["N", 0.8333, 0.5, 0.1226], ["N", 0.0, 0.8333, 0.1226], ["N", 1.0, 0.3333, 0.1226], ["Ga", 0.1667, 0.6667, 0.1638], ["Ga", 0.3333, 1.0, 0.1638], ["Ga", 0.1667, 0.1667, 0.1638], ["Ga", 0.3333, 0.5, 0.1638], ["Ga", 0.5, 0.8333, 0.1638], ["Ga", 0.5, 0.3333, 0.1638], ["Ga", 0.6667, 0.6667, 0.1638], ["Ga", 0.8333, 1.0, 0.1638], ["Ga", 0.6667, 0.1667, 0.1638], ["Ga", 0.8333, 0.5, 0.1638], ["Ga", 0.0, 0.8333, 0.1638], ["Ga", 1.0, 0.3333, 0.1638], ["N", 0.0, 0.5, 0.1772], ["N", 0.1667, 0.8333, 0.1772], ["N", 0.0, 0.0, 0.1772], ["N", 0.1667, 0.3333, 0.1772], ["N", 0.3333, 0.6667, 0.1772], ["N", 0.3333, 0.1667, 0.1772], ["N", 0.5, 0.5, 0.1772], ["N", 0.6667, 0.8333, 0.1772], ["N", 0.5, 0.0, 0.1772], ["N", 0.6667, 0.3333, 0.1772], ["N", 0.8333, 0.6667, 0.1772], ["N", 0.8333, 0.1667, 0.1772], ["Ga", 0.0, 0.5, 0.2184], ["Ga", 0.1667, 0.8333, 0.2184], ["Ga", 0.0, 0.0, 0.2184], ["Ga", 0.1667, 0.3333, 0.2184], ["Ga", 0.3333, 0.6667, 0.2184], ["Ga", 0.3333, 0.1667, 0.2184], ["Ga", 0.5, 0.5, 0.2184], ["Ga", 0.6667, 0.8333, 0.2184], ["Ga", 0.5, 0.0, 0.2184], ["Ga", 0.6667, 0.3333, 0.2184], ["Ga", 0.8333, 0.6667, 0.2184], ["Ga", 0.8333, 0.1667, 0.2184], ["N", 0.1667, 0.6667, 0.2318], ["N", 0.3333, 1.0, 0.2318], ["N", 0.1667, 0.1667, 0.2318], ["N", 0.3333, 0.5, 0.2318], ["N", 0.5, 0.8333, 0.2318], ["N", 0.5, 0.3333, 0.2318], ["N", 0.6667, 0.6667, 0.2318], ["N", 0.8333, 1.0, 0.2318], ["N", 0.6667, 0.1667, 0.2318], ["N", 0.8333, 0.5, 0.2318], ["N", 0.0, 0.8333, 0.2318], ["N", 1.0, 0.3333, 0.2318], ["H", 0.3333, 1.0, 0.2533], ["H", 0.1667, 0.1667, 0.2533], ["H", 0.3333, 0.5, 0.2533], ["H", 0.5, 0.8333, 0.2533], ["H", 0.6667, 0.6667, 0.2533], ["H", 0.6667, 0.1667, 0.2533], ["H", 0.8333, 0.5, 0.2533], ["H", 0.0, 0.8333, 0.2533], ["H", 1.0, 0.3333, 0.2533], ["Si", 0.9958, 0.3141, 0.6389], ["O", 0.9398, 0.0164, 0.9568], ["Si", 0.7312, 0.1475, 0.8947], ["O", 0.1111, 0.057, 0.8717], ["Si", 0.9007, 0.2852, 0.6982], ["O", 0.1285, 0.391, 0.8729], ["O", 0.3593, 0.9417, 0.7374], ["La", 0.8439, 0.4154, 0.7601], ["O", 0.5039, 0.9478, 0.9606], ["O", 0.6089, 0.3059, 0.8221], ["O", 0.0157, 0.988, 0.6257], ["O", 0.571, 0.6976, 0.7533], ["Si", 0.1583, 0.6138, 0.9101], ["Si", 0.504, 0.8081, 0.9494], ["Si", 0.1728, 0.0112, 0.7886], ["Si", 0.3084, 0.3017, 0.8143], ["Si", 0.5222, 0.7292, 0.885], ["O", 0.2216, 0.752, 0.9293], ["Si", 0.6613, 0.978, 0.8438], ["O", 0.7704, 0.0757, 0.9213], ["O", 0.0105, 0.2976, 0.6729], ["O", 0.2192, 0.6574, 0.8783], ["O", 0.0687, 0.8596, 0.9077], ["O", 0.9987, 0.4599, 0.6302], ["O", 0.8478, 0.6684, 0.9628], ["O", 0.0545, 0.4848, 0.7915], ["O", 0.8002, 0.1174, 0.7049], ["O", 0.3989, 0.5802, 0.8737], ["O", 0.8895, 0.7933, 0.8673], ["O", 0.3638, 0.7091, 0.7282], ["O", 0.7685, 0.5461, 0.8927], ["O", 0.5665, 0.0954, 0.8967], ["Si", 0.0234, 0.7294, 0.7316], ["O", 0.4515, 0.8433, 0.7763], ["Si", 0.7439, 0.643, 0.8702], ["O", 0.3186, 0.5705, 0.7757], ["O", 0.5453, 0.8443, 0.8621], ["O", 0.2986, 0.3099, 0.848], ["Si", 0.4971, 0.6525, 0.6398], ["O", 0.6535, 0.6986, 0.8886], ["La", 0.6451, 0.6376, 0.7092], ["O", 0.8525, 0.1778, 0.6282], ["O", 0.3757, 0.6704, 0.9635], ["Si", 0.6247, 0.4568, 0.8147], ["O", 0.6785, 0.4786, 0.6789], ["O", 0.877, 0.6308, 0.715], ["O", 0.6331, 0.3078, 0.9644], ["O", 0.2652, 0.1407, 0.8092], ["O", 0.382, 0.1588, 0.8747], ["O", 0.0186, 0.0893, 0.7131], ["Si", 0.0613, 0.8902, 0.8727], ["Si", 0.8726, 0.4795, 0.8849], ["O", 0.6413, 0.3166, 0.6264], ["Si", 0.1941, 0.4833, 0.7979], ["O", 0.9186, 0.5259, 0.8532], ["O", 0.6328, 0.8064, 0.6283], ["O", 0.5164, 0.2948, 0.9181], ["La", 0.606, 0.9379, 0.6688], ["Si", 0.4542, 0.1439, 0.9029], ["O", 0.7332, 0.9215, 0.8227], ["O", 0.0145, 0.6686, 0.7621], ["O", 0.7721, 0.2468, 0.7922], ["O", 0.4666, 0.4176, 0.8047], ["Si", 0.4299, 0.705, 0.7587], ["La", 0.0443, 0.6787, 0.8161], ["O", 0.1847, 0.0981, 0.7595], ["O", 0.1405, 0.8289, 0.6263], ["O", 0.0396, 0.8821, 0.7313], ["Si", 0.2472, 0.5455, 0.8615], ["O", 0.7685, 0.087, 0.8672], ["Si", 0.6238, 0.1802, 0.8067], ["O", 0.2657, 0.294, 0.9009], ["Si", 0.5088, 0.3279, 0.9509], ["La", 0.9304, 0.5927, 0.6699], ["O", 0.1437, 0.8901, 0.9617], ["Si", 0.9071, 0.1347, 0.9418], ["Si", 0.3977, 0.955, 0.7707], ["O", 0.5185, 0.6725, 0.6734], ["O", 0.5856, 0.0548, 0.829], ["Si", 0.1591, 0.3538, 0.9046], ["O", 0.3542, 0.2145, 0.963], ["O", 0.0161, 0.8557, 0.6701], ["O", 0.3592, 0.1675, 0.6305], ["O", 0.5312, 0.4819, 0.9597], ["O", 0.1456, 0.7325, 0.7104], ["O", 0.1382, 0.8421, 0.8517], ["O", 0.1978, 0.4974, 0.9219], ["Si", 0.8481, 0.009, 0.7198], ["O", 0.6479, 0.3276, 0.7252], ["O", 0.2509, 0.9156, 0.7869], ["Si", 0.0094, 0.8449, 0.6369], ["O", 0.4009, 0.8747, 0.6859], ["O", 0.0312, 0.2293, 0.9207], ["O", 0.8002, 0.332, 0.681], ["O", 0.5009, 0.5188, 0.6274], ["O", 0.5135, 0.0395, 0.6295], ["O", 0.5044, 0.7809, 0.9158], ["Si", 0.1945, 0.8836, 0.9303], ["Si", 0.2624, 0.202, 0.8735], ["O", 0.3328, 0.0226, 0.9216], ["O", 0.9926, 0.5522, 0.9091], ["O", 0.1334, 0.3087, 0.6275], ["O", 0.5073, 0.1095, 0.7811], ["O", 0.1945, 0.3369, 0.8009], ["O", 0.7563, 0.8753, 0.6996], ["O", 0.6621, 0.5628, 0.8424], ["O", 0.8248, 0.979, 0.7522], ["O", 0.5307, 0.1958, 0.6742], ["O", 0.017, 0.8986, 0.7981], ["La", 0.1613, 0.1383, 0.6652], ["O", 0.8961, 0.2276, 0.9663], ["Si", 0.6526, 0.331, 0.6922], ["Si", 0.1324, 0.0487, 0.7278], ["Si", 0.5109, 0.1813, 0.6403], ["O", 0.7476, 0.5513, 0.7927], ["O", 0.2504, 0.1148, 0.704], ["O", 0.8682, 0.6975, 0.6278], ["Si", 0.318, 0.816, 0.7146], ["La", 0.821, 0.781, 0.9314], ["O", 0.8073, 0.3155, 0.8929], ["La", 0.7815, 0.825, 0.7879], ["O", 0.6515, 0.8187, 0.9614], ["O", 0.2446, 0.5688, 0.8285], ["O", 0.3605, 0.6593, 0.6288], ["O", 0.972, 0.3822, 0.7239]]}, "definitions": "The barrier for holes is the channel's valence edge less the insulator's, and that for electrons is the insulator's conduction edge less the channel's. By our own rule, the glass's valence edge passes over one filled level for every 20 anions, which in oxides usually puts it 0.2 to 0.7 eV under the highest, and with nitrogen can put it further. Its conduction edge passes over up to as many empty levels that are spread over fewer than ten atoms.", "run_times": ["r²SCAN and HSE06 on the channel's crystal (4 atoms): 11 s on 16 vCPUs (Intel Xeon).", "melt, quench and vibrations of the glass with PET-MAD, 6 runs (116 atoms): 2,178 to 2,872 s each on 4 vCPUs (AMD EPYC).", "r²SCAN relaxation of the glass in the DFT code, 6 runs (116 atoms): 149 to 492 s each on 16 vCPUs (AMD EPYC).", "levels of the glass in the DFT code, once with HSE06 and twice with dielectric-dependent PBE0, 6 runs (116 atoms): 288 to 485 s each on 16 vCPUs (AMD EPYC, Intel Xeon).", "melt and quench of the insulator on the channel with PET-MAD, 10 runs (293 atoms): 665 to 2,904 s each on 16 vCPUs (AMD EPYC, Intel Xeon).", "r²SCAN relaxation of the stack in the DFT code, 10 runs (383 atoms): 423 to 1,124 s each on 16 vCPUs (Intel Xeon)."]}